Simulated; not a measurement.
{"formula": "Be", "space_group": "P6_3/mmc", "property": "the elastic constants, and the bulk, shear and Young's moduli", "method": {"name": "small strains, starting from the crystal as relaxed in PBE+D3", "program": "our DFT code", "run_in": "PBE+D3", "as_run": ["Our DFT code strained the relaxed crystal, in PBE+D3."], "in_general": "The cell is strained slightly along each independent direction, its atoms are relaxed, and the elastic constants are read from the stresses, in the ground state's own method and magnetic order. The moduli are Hill's means for a dense polycrystal at 0 K. They say how a perfect crystal gives at first, and nothing of when it yields or breaks. Our DFT code, VASP or ABINIT gives the forces and stresses, and our own scripts fit the constants to them. Outside our DFT code they also relax the atoms, and they correct VASP's stress for its cutoff."}, "notes": ["Our DFT code strained the relaxed crystal, in PBE+D3."], "structure": {"cell": {"a": 2.216, "c": 3.495}, "sites": [["Be", "2c", "1/3", "2/3", 0.25]], "relaxed_in": "PBE+D3", "starting_structure": "a measured one from the Crystallography Open Database"}, "values": {"bulk_modulus_in_GPa": 134, "shear_modulus_in_GPa": 174, "Young's_modulus_in_GPa": 365}, "notes_on_the_results": {"notes": ["Elastic constants in GPa (atoms relaxed under strains of about 2%, x along a and y in the plane of a and b): C₁₁ = 344, C₁₂ = 32.8, C₁₃ = 7.3, C₃₃ = 425, C₄₄ = 183.", "A polycrystal, by Hill's mean: bulk modulus 134 GPa, shear modulus 174 GPa, Young's modulus 365 GPa, Poisson's ratio 0.05."]}, "run_times": {"this_calculation": ["Our DFT code, PBE+D3 relaxation in a fixed cell for the elastic constants, 2 runs (2 atoms, 31,487 k-points, 1 step): 3 s each on 4 vCPUs (AMD EPYC).", "Our DFT code, PBE+D3 relaxation in a fixed cell for the elastic constants, 2 runs (2 atoms, 31,487 k-points, 3 steps): 8 s each on 16 vCPUs (AMD EPYC).", "Together these used 4.7 vCPU-minutes."]}}